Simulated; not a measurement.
{"formula": "Sr2YbIrO6", "space_group": "P2_1/c", "property": "plasma frequency and Fermi velocity", "method": {"name": "r²SCAN", "program": "The DFT code and BoltzTraP2 26.3.1", "known_error": "In our tests on 28 metals, its plasma frequencies missed the measured ones by 13% in the median and were mostly too high, most of all in the magnets Fe and FeSn, at 1.7 and 2.6 times the measured."}, "notes": ["BoltzTraP2 interpolated the bands from 579 irreducible k-points. The sums over the Fermi surface are at 300 K, without spin–orbit coupling. The plasma frequency is Drude's, unscreened. All electrons are taken to have one mean free path λ, which isn't calculated. Correlations that make electrons heavier are left out.", "These are the figures of the magnetic order that is given, and can change much with that order.", "The remaining notes are on the crystal's structure and ground state.", "r²SCAN binds trivalent Yb too weakly, by about 0.6 eV for each Yb atom beyond its usual error, and divalent YbCl₂ by 0.4, in our tests against measurement. It also puts Yb's filled 4f levels too high, which narrows the gap of a compound of divalent Yb or closes it.", "The magnetic orders were compared without spin–orbit coupling, which is strong on Ir, and can change which is lowest.", "r²SCAN can give a metal moments that are too large, or that the real one lacks, and can choose the wrong order."], "caution": "Some of these results are doubtful; see the notes after them.", "structure": {"cell": {"a": 5.756, "b": 5.755, "c": 9.936, "beta": 125.03}, "sites": [["Sr", "4e", 0.2572, 0.03, 0.7515], ["Yb", "2a", 0, 0, 0], ["Ir", "2d", 0.5, 0, 0.5], ["O", "4e", 0.1973, 0.0122, 0.2637], ["O", "4e", 0.2664, 0.7031, 0.0339], ["O", "4e", 0.333, 0.229, 0.0359]], "relaxed_in": "r²SCAN", "starting_structure": "a guess, made by putting other elements into another crystal's structure, and relaxing or resizing it with learned potentials"}, "values": {"plasma_frequency_eV": 1.06, "rms_fermi_velocity_1e5_m_per_s": 1.56, "resistivity_times_mean_free_path_1e-16_ohm_m2": 74.4, "lowest_plasma_frequency_eV": 0.85, "highest_plasma_frequency_eV": 1.16, "resistivity_times_mean_free_path_along_best_axis_1e-16_ohm_m2": 62.6, "resistivity_times_mean_free_path_along_worst_axis_1e-16_ohm_m2": 109, "spin_polarisation_of_current_percent": -100}, "ground_state": {"method": "r²SCAN", "program": "dft", "energy_above_hull_meV_per_atom": 0, "magnetic_order": "ferromagnetic"}, "notes_on_the_results": {"notes": ["The plasma frequency is 1.16 eV along b, 1.13 at 11° from a and 0.85 at 11° from the normal to the ab plane, with a root mean square of 1.06.", "The resistivity times λ is 62.6 × 10⁻¹⁶ Ω m² along b, 65.6 at 14° from a and 109 at 14° from the normal to the ab plane, with a harmonic mean of 74.4.", "The mean plasma frequency is 0.00 eV for the majority spin and 1.06 eV for the minority spin, which add in squares. In these sums the two spins have 0.00 and 0.24 states per eV and atom. With one relaxation time, the current's spin polarisation is 100%, in favour of the minority spin.", "In this method it has few carriers, whose number rests on a slight overlap of the bands, so these figures are only rough.", "The remaining notes are on the crystal's structure and ground state.", "With an open 4f shell on Yb, the crystal may really have a gap: in our tests r²SCAN left none in NaYbS₂, to which HSE06 gave 2.2 eV."]}, "run_times": {"this_property": ["r²SCAN single point with band energies, 6 runs (20 atoms, 384 k-points, spin-polarised): from 1.8 min (bands at 84 k-points) to 3.3 min (bands at 320 k-points) on 16 vCPUs (Intel Xeon), summing to 14 min.", "BoltzTraP2, band interpolation and Boltzmann transport, 3 runs (20 atoms, 10 bands): from 3 s (84 irreducible k-points) to 4 s (579 irreducible k-points) on 4 vCPUs (AMD EPYC), summing to 11 s.", "Together these used 3.7 vCPU-hours."]}}